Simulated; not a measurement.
{"formula": "Mg2NiH4", "space_group": "C2/c", "property": "effective masses", "method": {"name": "r²SCAN without spin–orbit coupling or phonons, as the bare bands' conductivity masses, averaged over each edge's carriers at 300 K", "program": "The DFT code and BoltzTraP2 26.3.1", "known_error": "Our tests don't cover masses that fail their checks, or that are from a gap under 0.1 eV."}, "notes": ["Carrier masses, by BoltzTraP2 on the DFT code's bands in r²SCAN without spin–orbit coupling, whose gap is 1.91 eV. They are averaged over the carriers in all of a band edge's valleys at 300 K, with one relaxation time. Below, k is in the reciprocal axes of the conventional cell. The figures in these notes are only a guide, and aren't given as values.", "The remaining notes are on the crystal's structure and ground state.", "The gap in r²SCAN is typically 20 to 30% too narrow, by our tests."], "caution": "Some of these results are doubtful; see the notes after them.", "structure": {"cell": {"a": 14.259, "b": 6.349, "c": 6.426, "beta": 113.52}, "sites": [["Mg", "4e", 0, 0.025, 0.25], ["Mg", "4e", 0, 0.5275, 0.25], ["Mg", "8f", 0.236, 0.0129, 0.9207], ["Ni", "8f", 0.1202, 0.2301, 0.0822], ["H", "8f", 0.0116, 0.2921, 0.0554], ["H", "8f", 0.1235, 0.0106, 0.5771], ["H", "8f", 0.1385, 0.3146, 0.8776], ["H", "8f", 0.2093, 0.3059, 0.3025]], "relaxed_in": "r²SCAN", "starting_structure": "a calculated one from the Materials Project"}, "values": {"electron_mass_mₑ": null, "hole_mass_mₑ": null}, "ground_state": {"method": "r²SCAN", "program": "dft", "energy_above_hull_meV_per_atom": 0, "magnetic_order": "none"}, "notes_on_the_results": {"notes": ["Electrons, whose edge lies at a point near k = (0.64, 0, 0.08): 0.48 mₑ at 21° from the normal to the ab plane, 0.87 along [10−1] and 1.13 along b, with a harmonic mean of 0.73. Their band comes within 0.02 eV of that edge at a point near k = (0.42, 0.03, 0.17). Their density-of-states mass, with all bands and valleys, is 1.64 mₑ. At the edge's own wavevector, the next band lies 0.36 eV higher. Among the states within 0.1 eV of the edge, that vertical distance falls to about 0.05 eV.", "Holes, whose edge lies at Γ: 1.20 mₑ at 13° from c, 1.53 along b and 1.63 at 13° from the normal to the bc plane, with a harmonic mean of 1.43. Their density-of-states mass, with all bands and valleys, is 3.85 mₑ. At the edge's own wavevector, the next band lies 0.08 eV lower. Among the states within 0.1 eV of the edge, that vertical distance falls to zero.", "The interpolation failed our checks on a uniform k-mesh of 200 points, so these masses are from one of 567, with any finer points near the band edges.", "These masses aren't settled, since they fail our usual checks: an interpolated band edge lies 29 meV from the calculated one."]}, "run_times": {"this_property": ["r²SCAN single point with band energies, 17 runs (28 atoms, 36 k-points): from 8 s (bands at 58 k-points) to 46 s (bands at 1,084 k-points) on 16 vCPUs (AMD EPYC), summing to 6.8 min.", "r²SCAN single point with band energies, 2 runs (28 atoms, 36 k-points, bands at 1 k-point): 11 to 12 s each on 4 vCPUs (AMD EPYC).", "BoltzTraP2, band interpolation and Boltzmann transport (28 atoms, 8 bands, 725 irreducible k-points): 35 s on 4 vCPUs (AMD EPYC).", "BoltzTraP2, band interpolation and Boltzmann transport (28 atoms, 8 bands, 1,903 irreducible k-points): 2.6 min on 32 vCPUs (Intel Xeon).", "Together these used 3.3 vCPU-hours."]}}